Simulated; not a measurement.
{"formula": "Sr3CrP3", "space_group": "Cmce", "property": "magnetic ordering temperature, exchange couplings and magnons", "method": {"name": "r²SCAN+rVV10 fit to collinear orders' energies, with a classical Monte Carlo", "program": "The DFT code and UppASD 6.0.2", "known_error": "On insulators in our tests, it came within a quarter of the measured ordering temperature for 8 of 17, and was mostly too high."}, "notes": ["The couplings are from the energies of collinear orders, with the relaxed crystal held. 11 runs were made, in cells of up to 56 atoms. The k-meshes have 16 to 45 points.", "The Curie–Weiss temperature is much rougher than an ordering temperature, and can have the wrong sign where couplings compete.", "A coupling's neighbours are the number of such pairs that an atom of its first site has, on average.", "With the same couplings, quantum spins S would have mean-field and Curie–Weiss temperatures (S + 1)/S times as large as these classical ones.", "For Cr, Mn, Fe and Ni, r²SCAN's couplings are about 1.2 to 2.2 times too strong (judging by Alaei et al., arXiv:2504.15764). Classical spins order too low, which partly hides that in the temperature.", "The remaining notes are on the crystal's structure and ground state.", "r²SCAN puts the magnetic metals Cr, Fe and Co too low in energy beside many of their compounds, so one that has been made can seem unstable, most of all where that element is among its competing phases.", "r²SCAN+rVV10 can choose the wrong magnetic order, or give one to a crystal that really has none."], "caution": "Some of these results are doubtful; see the notes after them.", "structure": {"cell": {"a": 18.713, "b": 6.414, "c": 12.326}, "sites": [["Sr", "8f", 0, 0.1627, 0.1576], ["Sr", "16g", 0.1777, 0.1861, 0.8688], ["Cr", "8d", 0.4195, 0, 0], ["P", "8f", 0, 0.2099, 0.4038], ["P", "16g", 0.1567, 0.1935, 0.6177]], "relaxed_in": "r²SCAN+rVV10", "starting_structure": "a calculated one from the Alexandria database"}, "values": {"curie_temperature_K": 52, "mean_field_temperature_K": 628, "curie_weiss_temperature_K": 628, "model_keeps_the_order": true, "magnon_bandwidth_meV": 217, "mean_spins_with_what_they_induce_μB": {"Cr": 3.0}, "chief_couplings": [{"pair": "Cr–Cr", "distance_Å": 3.01, "neighbours": 1, "J_meV": 147.5}, {"pair": "Cr–Cr", "distance_Å": 7.11, "neighbours": 2, "J_meV": 7.4}]}, "ground_state": {"method": "r²SCAN+rVV10", "program": "dft", "energy_above_hull_meV_per_atom": 23, "magnetic_order": "ferromagnetic"}, "notes_on_the_results": {"notes": ["They are fitted to E = −Σ J e·e over pairs of unit vectors, so a positive J favours parallel spins. There are 5 couplings, out to 7.1 Å, which take in those of longer bonds. Of the couplings, 3 are too small to tell from none, and taken as none. The fit misses the energies by 4.2 meV per spin, where those energies span 170 meV per spin. So large a misfit could hide weak couplings that matter, so the results are rough.", "All of one atom's couplings add up to: Cr +162 meV.", "In the model this order is stable against every small turn, so no spiral, canting or other order lies lower.", "In one direction its order has next to no stiffness, since its layers or chains are hardly coupled or since couplings cancel, and a lone layer or chain of such spins never quite orders. So the Monte Carlo's figure is only an estimate: the temperature at which the order spreads across the finite sample that was simulated, or across one of its layers. Whether and where the real crystal orders would depend on its anisotropy and on quantum fluctuations, which are left out.", "The magnons are from linear spin-wave theory without anisotropy, and some spins twist almost freely, at least in one direction, so no stiffness is given for the long waves.", "The remaining notes are on the crystal's structure and ground state.", "Calculated moments can open a gap as narrow as this crystal's in one that is really a metal, as r²SCAN's do in TaSe₂, though a real gap may also be wider."]}, "run_times": {"this_property": ["r²SCAN+rVV10 single point, 11 runs (spin-polarised): from 37 s (28 atoms, 45 k-points) to 87 s (56 atoms, 16 k-points) on 16 vCPUs (Intel Xeon), summing to 10 min.", "UppASD, classical Heisenberg Monte Carlo temperature scan with the model's ground state and spin waves (4 spins and 6 couplings per cell, supercells of some thousands of spins): 35 s on 16 vCPUs (AMD EPYC).", "Together these used 2.8 vCPU-hours."]}}